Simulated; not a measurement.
{"formula": "Ti5Mn3", "space_group": "P4/mmm", "property": "surface energy and work function", "of": {"face": "(1 0 1)", "terminations": ["Ti, with Ti at 0.35 Å, Ti at 0.67 Å, Ti at 1.00 Å and Ti at 1.35 Å beneath it as cut", "Mn, with Mn at 0.36 Å and Mn at 0.71 Å beneath it as cut"]}, "method": {"name": "r²SCAN on a slab", "program": "dft", "known_error": "In our r²SCAN tests on four faces of Fe and Ni, work functions were 0.25 to 1.0 eV too low, and Fe's mean surface energy matched measurement; other magnets' are untested."}, "notes": ["The slab was started in the crystal's magnetic order, and no other was tried at the face.", "The surface stress is rough: in our test on one face of a metal, it went from 0.8 to 1.9 N/m with the mesh and the thickness.", "The moments are sizes, for each element's outermost atoms, however deep those lie. Each is within a sphere whose radius is about 0.4 of its atom's shortest bond, so a change in that bond at the face changes the value by that alone.", "The cut breaks 30.6 Ti–Mn (2.53 to 2.63 Å), 22.9 Ti–Ti (2.94 to 3.02 Å) and 7.6 Mn–Mn (3.02 Å) bonds per nm², for the two new faces together.", "The slab's two sides differ, so its energy and stress are their means, and any pair of numbers is in the order of the terminations.", "The slab is bare and stoichiometric. A learned potential (PET-OMat) chose its cut and starting positions, from which r²SCAN relaxed it, with its middle held. A reconstruction may have been missed, and no other thickness was tried.", "The remaining notes are on the crystal's structure and ground state.", "r²SCAN can give a metal moments that are too large, or that the real one lacks, and can choose the wrong order."], "caution": "Some of these results are doubtful; see the notes after them.", "values": {"mean_surface_energy_J_per_m2": 1.82, "work_function_eV": [3.58, 3.82], "mean_tensile_surface_stress_averaged_over_directions_N_per_m": 1.7, "outer_atoms_move_out_from_slab_middle_A": [{"Ti": -0.14}, {"Mn": 0.16}], "moment_within_spheres_of_topmost_atoms_μB": [{"Ti": 0.65, "Mn": 0.74}, {"Ti": 1.03, "Mn": 3.92}], "their_moment_within_spheres_in_the_crystal_μB": [{"Ti": 0.7, "Mn": 1.28}, {"Ti": 0.7, "Mn": 1.28}]}, "structure": {"cell": {"a": 3.021, "c": 12.645}, "sites": [["Ti", "1a", 0, 0, 0], ["Ti", "2g", 0, 0, 0.2288], ["Ti", "2h", 0.5, 0.5, 0.3888], ["Mn", "1b", 0, 0, 0.5], ["Mn", "2h", 0.5, 0.5, 0.121]], "relaxed_in": "r²SCAN", "starting_structure": "a calculated one from the Alexandria database", "slab": {"atoms": 32, "thickness_A": 11.8, "surface_cell": {"a": 3.02, "b": 13.0, "gamma": 90.0}}}, "ground_state": {"method": "r²SCAN", "program": "dft", "energy_above_hull_meV_per_atom": 24, "magnetic_order": "ferrimagnetic"}, "notes_on_the_results": {"notes": ["Another cut of this face gives 1.8 J/m², as the mean of its two sides.", "Another cut of this face, which the learned potential puts about as low or lower, wasn't calculated to the end or failed a check."]}, "run_times": {"this_property": ["The learned potential PET-OMat, first guess at the structure, which DFT may not use (8 atoms): 13 s on 4 vCPUs (Intel Xeon).", "The learned potential PET-OMat, screening and relaxations of candidate slabs, 3 runs (at most 96 atoms): from 33 s (1 face) to 2.7 min (15 faces) on 16 vCPUs (AMD EPYC), summing to 4.2 min.", "r²SCAN relaxation in a fixed cell, 5 runs (spin-polarised, cell with vacuum): from 22 s (8 atoms, 144 k-points, 4 steps) to 10 min (64 atoms, 24 k-points, 9 steps) on 16 vCPUs, summing to 23 min.", "r²SCAN single point (8 atoms, 324 k-points, spin-polarised, cell with vacuum): 71 s on 4 vCPUs (Intel Xeon).", "r²SCAN single point, 8 runs (spin-polarised): from 23 s (8 atoms, 1,944 k-points) to 5.7 min (64 atoms, 54 k-points, cell with vacuum) on 16 vCPUs, summing to 15 min.", "Together these used 11 vCPU-hours.", "These runs were for 5 cuts of its faces together."]}}